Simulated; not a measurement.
{"formula": "CsCuCl2F", "space_group": "I4/mmm", "property": "magnetic ground state among collinear orders", "method": {"name": "r²SCAN+U+rVV10 (U = 3 eV on Cu)", "program": "dft", "known_error": "It can choose the wrong order, or give one to a crystal that really has none, and on three antiferromagnets of divalent Cu in our tests, r²SCAN with a U made the strongest coupling 1.3 to 1.9 times the measured one. Its competing phases and elements may have used any of our builds. Put on one zero, their energies agreed within 0.13 meV per atom in nine of ten, but about one magnetic run in fifty ended in another state."}, "notes": ["The moments are spins alone, and a site's is that within a sphere whose radius is about 0.4 of its atom's shortest bond.", "A label such as Cu1 counts that element's sites, in the structure's order.", "In our tests on five chlorides and bromides, the gap in r²SCAN with a U was up to 1.5 eV too narrow. We have tested no fluoride, whose gap may be several eV too narrow."], "caution": "Some of these results are doubtful; see the notes after them.", "structure": {"cell": {"a": 6.854, "c": 9.889}, "sites": [["Cs", "4d", 0, 0.5, 0.25], ["Cu", "2a", 0, 0, 0], ["Cu", "2b", 0, 0, 0.5], ["Cl", "8h", 0.2342, 0.2342, 0], ["F", "4e", 0, 0, 0.316]], "relaxed_in": "r²SCAN+U+rVV10 (U = 3 eV on Cu)", "starting_structure": "a calculated one, made by putting other elements into a structure from the Materials Project or the Crystallography Open Database and relaxing it with the learned potential PET-OMat"}, "values": {"magnetic_order": "antiferromagnetic", "kind_of_order_is_decided_in_this_method": true, "net_moment_μB_per_formula_unit": 0.0, "site_moments_μB": {"Cu1": [0.53, -0.53], "Cu2": [0.66, -0.66], "Cl": [0.06, -0.06], "F": [0.04, -0.04]}, "list_of_orders": [{"order": "the ground state's order (spins opposed in all of the Cu1–Cu2 pairs at 4.85 Å and none at 4.94 Å)", "energy_meV_per_magnetic_atom": -83}, {"order": "spins opposed in all of the Cu1–Cu2 pairs at 4.85 Å and all at 4.94 Å", "energy_meV_per_magnetic_atom": -82}, {"order": "spins opposed in half of the Cu1–Cu2 pairs at 4.85 Å and none at 4.94 Å", "energy_meV_per_magnetic_atom": -72}, {"order": "spins opposed in half of the Cu1–Cu2 pairs at 4.85 Å and all at 4.94 Å", "energy_meV_per_magnetic_atom": -71}, {"order": "parallel spins", "energy_meV_per_magnetic_atom": 0}]}, "ground_state": {"method": "r²SCAN+U+rVV10", "program": "dft", "energy_above_hull_meV_per_atom": 66}, "notes_on_the_results": {"notes": ["By their coarse meshes of k-points, the list's energies can be several meV off.", "Spins are opposed in all of the Cu1–Cu2 pairs at 4.85 Å and in none at 4.94 Å. The spins form alternating (100) layers, 3.4 Å apart. The pairs that Cl bridges at over 140° are Cu–Cl–Cu at 4.85 Å (180°), all opposed.", "This is the lowest state found from 13 collinear starts. The list's distances and energies, per Cu, are from rougher runs with fewer k-points, on the structure relaxed from parallel spins. With the two compared states relaxed and with the full k-points, this state lies 84 meV per Cu below parallel spins. The list leaves out further states, from −60 up. In the list, the state at 0 is a metal.", "The electrons with a U may settle in several states, and this is the lowest that a search found in this cell."]}}